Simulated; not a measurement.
{"formula": "Sr2AgN", "space_group": "R3m", "property": "orbital make-up of the electronic states", "method": {"name": "r²SCAN+rVV10, with Löwdin's projections of the states", "program": "our DFT code", "known_error": "In our tests on 61 crystals, our DFT code and VASP agreed within 0.05 eV on a centre and 1 point on a share nine times in ten, but another choice of orbitals often changes a share by 10 to 60% of itself, and typically moves a centre by 0.1 eV, or by 0.3 for an early metal's d and 0.7 for a metal's p."}, "notes": ["Our DFT code projects the states on free atoms' orbitals, made orthogonal by Löwdin's method, and our own script averages over energy, so counts and shares are approximate.", "A shell's centre is the mean energy of the middle 80% of its filled states, over all its element's atoms, and its marks are the means around their 10% and 90% points. Its count includes its share of the bonds, so a formally empty shell has one too.", "What a shell has below the lowest energy that is counted, as in the 2s bands of N, O and F, is left out, so its count can be short.", "Energies are from the valence-band top, and states are counted down to −12 eV. A shell may have gaps between its marks, so its centre is a mean and needn't be a level. Weight in a distant band can pull a mark far out, and the centre too.", "The shares of the highest filled and the lowest empty state are means over any states that are degenerate with them. Those within 0.3 eV can differ, since a flatter band nearby can outweigh that state.", "The empty d shell of Sr is projected on for the shares, and not for the counts.", "The d shell of Sr is wide enough to take in part of the neighbours' states, so its weight in the filled states can be too high."], "caution": "Some of these results are doubtful; see the notes after them.", "structure": {"cell": {"a": 3.831, "c": 22.981}, "sites": [["Sr", "3a", 0, 0, 0], ["Sr", "3a", 0, 0, 0.215], ["Ag", "3a", 0, 0, 0.441], ["N", "3a", 0, 0, 0.6069]], "relaxed_in": "r²SCAN+rVV10", "starting_structure": "a calculated one from the Alexandria database"}, "values": {"filled_shells": {"Ag 4d": {"electrons_per_atom": 9.9, "centre_eV": -4.26, "lower_mark_eV": -4.4, "upper_mark_eV": -3.9}, "N 2p": {"electrons_per_atom": 4.8, "centre_eV": -0.92, "lower_mark_eV": -1.6, "upper_mark_eV": -0.6}}, "shares_within_0.3_eV_of_the_valence_band_top_percent": {"Sr 4d": 31, "N 2p": 20, "Ag 4d": 3, "the rest": 46}, "shares_within_0.3_eV_of_the_conduction_band_bottom_percent": {"Sr 4d": 20, "N 2p": 6, "the rest": 74}, "shares_of_the_highest_filled_state_percent": {"Sr 4d": 35, "N 2p": 12, "Ag 4d": 2, "the rest": 51}, "shares_of_the_lowest_empty_state_percent": {"Sr 4d": 8, "the rest": 92}}, "ground_state": {"method": "r²SCAN+rVV10", "program": "our DFT code", "energy_above_hull_meV_per_atom": 64, "magnetic_order": "none"}, "notes_on_the_results": {"notes": ["The rest of the states lies in shells that aren't named, such as most elements' outer s, or in no orbital, as between the atoms. At the valence-band top and conduction-band bottom it is so large that the named shells are a poor description. Most metals' empty p shells aren't projected on, so their neighbours' counts and shares take in part of that weight.", "The remaining notes are on the crystal's structure and ground state.", "Another structure of this formula, one built by analogy in space group Cmcm, lies 50 meV per atom below the crystal.", "In r²SCAN+rVV10, a gap as narrow as this crystal's is often half the real one, or less."]}, "run_times": {"this_property": ["Our DFT code, r²SCAN+rVV10 single point with density of states, 2 runs (4 atoms, 9×9×9 k-mesh, 17×17×17 k-mesh for the density of states): 21 to 23 s each on 16 vCPUs (Intel Xeon).", "Of these, the runs added for the analysis of the shells (methods run: r²SCAN+rVV10) used 6.1 vCPU-minutes.", "Of these, the runs added for the analysis of the band edges (methods run: r²SCAN+rVV10) used 5.6 vCPU-minutes.", "A calculation may also rest on runs that weren't added for it."]}}